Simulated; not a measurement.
{"formula": "K2Hg(BrO3)2(NO3)2", "space_group": "Pnnm", "property": "lattice thermal conductivity", "of": {"temperature_K": 300}, "method": {"name": "harmonic phonons by finite displacements in r²SCAN", "program": "Our DFT code for the forces and phonopy 4.13 for the interpolation, with our own scripts for the force constants and sums", "known_error": "In our tests of r²SCAN, 11 of 136 crystals with a measured structure had an imaginary mode, and in 7 crystals whose lowest mode was at 20i to 73i cm⁻¹, VASP's lay within 9 cm⁻¹ of it."}, "notes": ["The values leave out spin–orbit coupling.", "The remaining notes are on the crystal's structure and ground state.", "The gap in r²SCAN is typically 20 to 30% too narrow, by our tests."], "caution": "Some of these results are doubtful; see the notes after them.", "values": {"conductivity_W_per_m_K": null}, "structure": {"cell": {"a": 7.245, "b": 14.166, "c": 5.589}, "sites": [["K", "4g", 0.2511, 0.2793, 0], ["Hg", "2a", 0, 0, 0], ["N", "4g", 0.3722, 0.9142, 0], ["Br", "4g", 0.2634, 0.6165, 0], ["O", "4g", 0.1566, 0.7189, 0], ["O", "4g", 0.4726, 0.1218, 0], ["O", "8h", 0.0906, 0.1255, 0.2683], ["O", "8h", 0.2088, 0.4331, 0.3061]], "relaxed_in": "r²SCAN", "starting_structure": "a measured one from the Crystallography Open Database"}, "ground_state": {"method": "r²SCAN", "program": "our DFT code", "energy_above_hull_meV_per_atom": 141, "magnetic_order": "none"}, "notes_on_the_results": {"notes": ["No conductivity was calculated, since the Boltzmann equation needs every phonon to be real.", "There are imaginary modes at 8 of the 8 wavevectors that were calculated. The lowest calculated mode is 85i cm⁻¹ at Γ. It has 90% of its kinetic energy on O. O moves furthest. So the crystal would distort at 0 K, unless zero-point motion prevents it. Heat can make such a structure stable, which harmonic phonons can't show."]}, "run_times": {"this_property": ["Our DFT code, r²SCAN single point (38 atoms, 32 k-points): 56 s on 4 vCPUs (Intel Xeon).", "Our DFT code, r²SCAN single point, 148 runs: from 15 s (38 atoms, 32 k-points) to 2.0 min (76 atoms, 16 k-points) on 16 vCPUs (Intel Xeon), summing to 2.0 h.", "Our DFT code, r²SCAN DFPT permittivity and Born charges with their ground state (38 atoms, 24 k-points, further k-points of its own for the field's response): 65 s on 16 vCPUs (Intel Xeon).", "phonopy, phonon spectrum and thermal properties from given force constants (38 atoms): 9 s on 4 vCPUs (AMD EPYC).", "phonopy, phonon density of states from given force constants (38 atoms): 3 s on 4 vCPUs (AMD EPYC).", "Together these used 32 vCPU-hours."]}}